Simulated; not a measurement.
{"material": "amorphous Nd₀.₆Hf₀.₄O₁.₇ on GaN", "family": "amorphous insulators on GaN and silicon carbide", "design": {"channel": "GaN", "host": "Nd", "guest": "Hf", "share": 0.4, "nitrogen": 0}, "what": "one periodic stack of amorphous Nd₀.₆Hf₀.₄O₁.₇ and GaN(0001), with two interfaces", "formula": "Ga120Hf15Nd22H18N120O72", "method": "Quenched from the melt with the learned potential PET-MAD, and partly relaxed in r²SCAN (our DFT code) with the channel's inner planes held. The barriers use this stack's line-up, HSE06 edges for the channel, and dielectric-dependent PBE0 edges for the vibrating glass. The channel is two mirrored halves, whose backs are capped with hydrogen and face each other across a gap.", "check_against_measurements": {"summary": "Barriers for holes were compared with 18 photoemission values from three groups, mostly of simple oxides on GaN. A change of insulator within one group's values was 0.63 eV off, against 1.03 eV for predicting no change, but among the metal oxides alone it was hardly better than predicting no change. Barriers for electrons failed the same check (1.6 eV off, no better than no change), and oxynitrides, the interface's own dipole and the other properties are unchecked.", "properties": {"barrier for holes": {"bar": "missed, with an error in a change of 0.63 eV, where 0.5 was allowed and predicting no change gives 1.03", "least_change_taken_as_resolved": "0.65 eV"}}, "failed": {"barrier for electrons": "an error in a change of 1.63 eV, against a bar of 0.50 and 1.60 for predicting no change"}}, "known_limit": "Against 12 measured cases on GaN and SiC, ten of this method's conduction edges were within about 0.8 eV, as often high as low. MgO's was about 3 eV too low, and that of an oxide of Al and Ti 1.5 eV too high. So a change in the barrier for electrons between insulators was no better than predicting none. Where our DFT code holds a lanthanide's 4f shell in the core, it uses pslibrary's PAW files with an added f projector. That projector was set by agreement with VASP, so a repeat in VASP isn't wholly independent.", "caveats": ["The learned potential treated Nd as La. DFT has Nd with its 4f shell in the core, so the edges leave out any 4f levels.", "By our own rule, a cell is partly crystallised if its cations' strongest Bragg peak is over half a perfect crystal's. Glassy ones have 0.15 to 0.4 of it, and some lie between.", "The hybrid's gaps of these glasses can miss those of real films by about 2 eV either way. Silica's is 9.9 eV against a measured 8.9 (Afanas'ev and Stesmans, 2000), and MgO's barriers on GaN are 2.3 eV for holes and 0.1 for electrons, against a measured 1.2 and 2.8 (Supardan and colleagues, 2019)."], "quench_ps": 13.8, "partly_crystallised": false, "strongest_bragg_peak_of_the_cations": 0.326, "barriers_ev": {"electrons": 1.796, "holes": 0.765}, "r2scan_gap_at_one_k_point_ev": 1.743, "largest_force_left_ev_angstrom": 0.518, "structure_from_learned_potential": {"lattice_angstrom": [[9.567, 5.524, 0.0], [-9.567, 5.524, 0.0], [0.0, 0.0, 46.151]], "sites_fractional": [["Ga", 0.9941, 0.5047, 0.6101], ["Ga", 0.1609, 0.8322, 0.6074], ["Ga", 0.9894, 0.9945, 0.6066], ["Ga", 0.1634, 0.3274, 0.6098], ["Ga", 0.325, 0.6624, 0.6076], ["Ga", 0.3374, 0.1637, 0.6076], ["Ga", 0.4964, 0.4942, 0.6056], ["Ga", 0.6515, 0.8219, 0.6076], ["Ga", 0.4869, 0.9861, 0.607], ["Ga", 0.6641, 0.3332, 0.6067], ["Ga", 0.8244, 0.6642, 0.6068], ["Ga", 0.818, 0.1537, 0.6096], ["N", 0.1597, 0.6644, 0.5941], ["N", 0.3262, 0.9936, 0.5931], ["N", 0.1643, 0.1623, 0.595], ["N", 0.3269, 0.4952, 0.5947], ["N", 0.4898, 0.825, 0.5926], ["N", 0.4977, 0.3294, 0.5925], ["N", 0.6604, 0.6619, 0.5927], ["N", 0.8212, 0.9926, 0.5939], ["N", 0.6556, 0.1594, 0.595], ["N", 0.8303, 0.4999, 0.5936], ["N", 0.9939, 0.8291, 0.5939], ["N", 0.9921, 0.3298, 0.5979], ["Ga", 0.1657, 0.6664, 0.5518], ["Ga", 0.3326, 0.9992, 0.5512], ["Ga", 0.1669, 0.1666, 0.5522], ["Ga", 0.3323, 0.4995, 0.5519], ["Ga", 0.4989, 0.8323, 0.551], ["Ga", 0.4999, 0.3327, 0.5509], ["Ga", 0.6663, 0.6665, 0.551], ["Ga", 0.8315, 0.9992, 0.5517], ["Ga", 0.6654, 0.1656, 0.5521], ["Ga", 0.8336, 0.5003, 0.5515], ["Ga", 0.9995, 0.8327, 0.5515], ["Ga", 0.9989, 0.3331, 0.5532], ["N", 0.0, 0.5, 0.5378], ["N", 0.1667, 0.8333, 0.5378], ["N", 0.0, 0.0, 0.5378], ["N", 0.1667, 0.3333, 0.5378], ["N", 0.3333, 0.6667, 0.5378], ["N", 0.3333, 0.1667, 0.5378], ["N", 0.5, 0.5, 0.5378], ["N", 0.6667, 0.8333, 0.5378], ["N", 0.5, 0.0, 0.5378], ["N", 0.6667, 0.3333, 0.5378], ["N", 0.8333, 0.6667, 0.5378], ["N", 0.8333, 0.1667, 0.5378], ["Ga", 0.0, 0.5, 0.4954], ["Ga", 0.1667, 0.8333, 0.4954], ["Ga", 0.0, 0.0, 0.4954], ["Ga", 0.1667, 0.3333, 0.4954], ["Ga", 0.3333, 0.6667, 0.4954], ["Ga", 0.3333, 0.1667, 0.4954], ["Ga", 0.5, 0.5, 0.4954], ["Ga", 0.6667, 0.8333, 0.4954], ["Ga", 0.5, 0.0, 0.4954], ["Ga", 0.6667, 0.3333, 0.4954], ["Ga", 0.8333, 0.6667, 0.4954], ["Ga", 0.8333, 0.1667, 0.4954], ["N", 0.1667, 0.6667, 0.4815], ["N", 0.3333, 1.0, 0.4815], ["N", 0.1667, 0.1667, 0.4815], ["N", 0.3333, 0.5, 0.4815], ["N", 0.5, 0.8333, 0.4815], ["N", 0.5, 0.3333, 0.4815], ["N", 0.6667, 0.6667, 0.4815], ["N", 0.8333, 1.0, 0.4815], ["N", 0.6667, 0.1667, 0.4815], ["N", 0.8333, 0.5, 0.4815], ["N", 0.0, 0.8333, 0.4815], ["N", 1.0, 0.3333, 0.4815], ["Ga", 0.1667, 0.6667, 0.4391], ["Ga", 0.3333, 1.0, 0.4391], ["Ga", 0.1667, 0.1667, 0.4391], ["Ga", 0.3333, 0.5, 0.4391], ["Ga", 0.5, 0.8333, 0.4391], ["Ga", 0.5, 0.3333, 0.4391], ["Ga", 0.6667, 0.6667, 0.4391], ["Ga", 0.8333, 1.0, 0.4391], ["Ga", 0.6667, 0.1667, 0.4391], ["Ga", 0.8333, 0.5, 0.4391], ["Ga", 0.0, 0.8333, 0.4391], ["Ga", 1.0, 0.3333, 0.4391], ["N", 0.0, 0.5, 0.4253], ["N", 0.1667, 0.8333, 0.4253], ["N", 0.0, 0.0, 0.4253], ["N", 0.1667, 0.3333, 0.4253], ["N", 0.3333, 0.6667, 0.4253], ["N", 0.3333, 0.1667, 0.4253], ["N", 0.5, 0.5, 0.4253], ["N", 0.6667, 0.8333, 0.4253], ["N", 0.5, 0.0, 0.4253], ["N", 0.6667, 0.3333, 0.4253], ["N", 0.8333, 0.6667, 0.4253], ["N", 0.8333, 0.1667, 0.4253], ["Ga", 0.0, 0.5, 0.3828], ["Ga", 0.1667, 0.8333, 0.3828], ["Ga", 0.0, 0.0, 0.3828], ["Ga", 0.1667, 0.3333, 0.3828], ["Ga", 0.3333, 0.6667, 0.3828], ["Ga", 0.3333, 0.1667, 0.3828], ["Ga", 0.5, 0.5, 0.3828], ["Ga", 0.6667, 0.8333, 0.3828], ["Ga", 0.5, 0.0, 0.3828], ["Ga", 0.6667, 0.3333, 0.3828], ["Ga", 0.8333, 0.6667, 0.3828], ["Ga", 0.8333, 0.1667, 0.3828], ["N", 0.1667, 0.6667, 0.369], ["N", 0.3333, 1.0, 0.369], ["N", 0.1667, 0.1667, 0.369], ["N", 0.3333, 0.5, 0.369], ["N", 0.5, 0.8333, 0.369], ["N", 0.5, 0.3333, 0.369], ["N", 0.6667, 0.6667, 0.369], ["N", 0.8333, 1.0, 0.369], ["N", 0.6667, 0.1667, 0.369], ["N", 0.8333, 0.5, 0.369], ["N", 0.0, 0.8333, 0.369], ["N", 1.0, 0.3333, 0.369], ["H", 0.3333, 1.0, 0.3469], ["H", 0.1667, 0.1667, 0.3469], ["H", 0.3333, 0.5, 0.3469], ["H", 0.5, 0.8333, 0.3469], ["H", 0.6667, 0.6667, 0.3469], ["H", 0.6667, 0.1667, 0.3469], ["H", 0.8333, 0.5, 0.3469], ["H", 0.0, 0.8333, 0.3469], ["H", 1.0, 0.3333, 0.3469], ["Ga", 0.01, 0.4989, 0.9995], ["Ga", 0.1716, 0.8339, 0.0013], ["Ga", 0.0004, 0.0036, 0.0029], ["Ga", 0.1672, 0.3314, 0.0004], ["Ga", 0.3332, 0.6689, 0.0002], ["Ga", 0.3372, 0.1686, 0.0077], ["Ga", 0.4974, 0.5019, 0.9973], ["Ga", 0.6677, 0.8333, 0.0078], ["Ga", 0.5056, 0.0081, 0.001], ["Ga", 0.6769, 0.3368, 0.9969], ["Ga", 0.8388, 0.6673, 0.9973], ["Ga", 0.8323, 0.1662, 0.9993], ["N", 0.1703, 0.6686, 0.015], ["N", 0.3371, 0.002, 0.0155], ["N", 0.1705, 0.1682, 0.0156], ["N", 0.3339, 0.5016, 0.0138], ["N", 0.5009, 0.8364, 0.0138], ["N", 0.5068, 0.3384, 0.0116], ["N", 0.6688, 0.6647, 0.0126], ["N", 0.8318, 0.001, 0.0155], ["N", 0.6706, 0.1722, 0.0146], ["N", 0.8402, 0.503, 0.0124], ["N", 0.0017, 0.8344, 0.0134], ["N", 0.0002, 0.3279, 0.0141], ["Ga", 0.1666, 0.666, 0.0567], ["Ga", 0.3335, 0.9987, 0.0577], ["Ga", 0.1662, 0.1675, 0.0578], ["Ga", 0.3333, 0.5002, 0.056], ["Ga", 0.4982, 0.8334, 0.0571], ["Ga", 0.5038, 0.3362, 0.0561], ["Ga", 0.6675, 0.6644, 0.0564], ["Ga", 0.8342, 0.0022, 0.0577], ["Ga", 0.6679, 0.1684, 0.0562], ["Ga", 0.8347, 0.5003, 0.0552], ["Ga", 0.9997, 0.8324, 0.056], ["Ga", 0.9998, 0.3328, 0.0562], ["N", 0.0, 0.5, 0.0701], ["N", 0.1667, 0.8333, 0.0701], ["N", 0.0, 0.0, 0.0701], ["N", 0.1667, 0.3333, 0.0701], ["N", 0.3333, 0.6667, 0.0701], ["N", 0.3333, 0.1667, 0.0701], ["N", 0.5, 0.5, 0.0701], ["N", 0.6667, 0.8333, 0.0701], ["N", 0.5, 0.0, 0.0701], ["N", 0.6667, 0.3333, 0.0701], ["N", 0.8333, 0.6667, 0.0701], ["N", 0.8333, 0.1667, 0.0701], ["Ga", 0.0, 0.5, 0.1125], ["Ga", 0.1667, 0.8333, 0.1125], ["Ga", 0.0, 0.0, 0.1125], ["Ga", 0.1667, 0.3333, 0.1125], ["Ga", 0.3333, 0.6667, 0.1125], ["Ga", 0.3333, 0.1667, 0.1125], ["Ga", 0.5, 0.5, 0.1125], ["Ga", 0.6667, 0.8333, 0.1125], ["Ga", 0.5, 0.0, 0.1125], ["Ga", 0.6667, 0.3333, 0.1125], ["Ga", 0.8333, 0.6667, 0.1125], ["Ga", 0.8333, 0.1667, 0.1125], ["N", 0.1667, 0.6667, 0.1264], ["N", 0.3333, 1.0, 0.1264], ["N", 0.1667, 0.1667, 0.1264], ["N", 0.3333, 0.5, 0.1264], ["N", 0.5, 0.8333, 0.1264], ["N", 0.5, 0.3333, 0.1264], ["N", 0.6667, 0.6667, 0.1264], ["N", 0.8333, 1.0, 0.1264], ["N", 0.6667, 0.1667, 0.1264], ["N", 0.8333, 0.5, 0.1264], ["N", 0.0, 0.8333, 0.1264], ["N", 1.0, 0.3333, 0.1264], ["Ga", 0.1667, 0.6667, 0.1688], ["Ga", 0.3333, 1.0, 0.1688], ["Ga", 0.1667, 0.1667, 0.1688], ["Ga", 0.3333, 0.5, 0.1688], ["Ga", 0.5, 0.8333, 0.1688], ["Ga", 0.5, 0.3333, 0.1688], ["Ga", 0.6667, 0.6667, 0.1688], ["Ga", 0.8333, 1.0, 0.1688], ["Ga", 0.6667, 0.1667, 0.1688], ["Ga", 0.8333, 0.5, 0.1688], ["Ga", 0.0, 0.8333, 0.1688], ["Ga", 1.0, 0.3333, 0.1688], ["N", 0.0, 0.5, 0.1827], ["N", 0.1667, 0.8333, 0.1827], ["N", 0.0, 0.0, 0.1827], ["N", 0.1667, 0.3333, 0.1827], ["N", 0.3333, 0.6667, 0.1827], ["N", 0.3333, 0.1667, 0.1827], ["N", 0.5, 0.5, 0.1827], ["N", 0.6667, 0.8333, 0.1827], ["N", 0.5, 0.0, 0.1827], ["N", 0.6667, 0.3333, 0.1827], ["N", 0.8333, 0.6667, 0.1827], ["N", 0.8333, 0.1667, 0.1827], ["Ga", 0.0, 0.5, 0.2251], ["Ga", 0.1667, 0.8333, 0.2251], ["Ga", 0.0, 0.0, 0.2251], ["Ga", 0.1667, 0.3333, 0.2251], ["Ga", 0.3333, 0.6667, 0.2251], ["Ga", 0.3333, 0.1667, 0.2251], ["Ga", 0.5, 0.5, 0.2251], ["Ga", 0.6667, 0.8333, 0.2251], ["Ga", 0.5, 0.0, 0.2251], ["Ga", 0.6667, 0.3333, 0.2251], ["Ga", 0.8333, 0.6667, 0.2251], ["Ga", 0.8333, 0.1667, 0.2251], ["N", 0.1667, 0.6667, 0.239], ["N", 0.3333, 1.0, 0.239], ["N", 0.1667, 0.1667, 0.239], ["N", 0.3333, 0.5, 0.239], ["N", 0.5, 0.8333, 0.239], ["N", 0.5, 0.3333, 0.239], ["N", 0.6667, 0.6667, 0.239], ["N", 0.8333, 1.0, 0.239], ["N", 0.6667, 0.1667, 0.239], ["N", 0.8333, 0.5, 0.239], ["N", 0.0, 0.8333, 0.239], ["N", 1.0, 0.3333, 0.239], ["H", 0.3333, 1.0, 0.2611], ["H", 0.1667, 0.1667, 0.2611], ["H", 0.3333, 0.5, 0.2611], ["H", 0.5, 0.8333, 0.2611], ["H", 0.6667, 0.6667, 0.2611], ["H", 0.6667, 0.1667, 0.2611], ["H", 0.8333, 0.5, 0.2611], ["H", 0.0, 0.8333, 0.2611], ["H", 1.0, 0.3333, 0.2611], ["O", 0.5037, 0.1349, 0.9054], ["Nd", 0.9716, 0.3218, 0.6717], ["O", 0.4829, 0.5183, 0.9583], ["O", 0.9518, 0.1544, 0.867], ["O", 0.124, 0.8106, 0.9005], ["O", 0.1578, 0.0633, 0.7415], ["O", 0.9872, 0.5444, 0.8727], ["Nd", 0.6701, 0.5953, 0.7439], ["Hf", 0.7878, 0.4923, 0.8579], ["O", 0.4533, 0.9415, 0.6467], ["Nd", 0.3704, 0.2057, 0.8781], ["Nd", 0.9157, 0.4787, 0.7389], ["Nd", 0.9233, 0.1518, 0.8066], ["O", 0.1982, 0.849, 0.9624], ["O", 0.4562, 0.7607, 0.7651], ["O", 0.6766, 0.0494, 0.8178], ["O", 0.177, 0.4627, 0.8457], ["O", 0.3639, 0.153, 0.6465], ["O", 0.3617, 0.7162, 0.7066], ["O", 0.7885, 0.1343, 0.6498], ["O", 0.8116, 0.1488, 0.96], ["Hf", 0.0735, 0.1937, 0.7316], ["O", 0.1418, 0.3621, 0.7905], ["Nd", 0.2782, 0.5325, 0.7487], ["O", 0.1861, 0.3226, 0.961], ["O", 0.4391, 0.5775, 0.9067], ["O", 0.7831, 0.662, 0.8479], ["Nd", 0.9173, 0.5162, 0.929], ["Nd", 0.5765, 0.1479, 0.6729], ["O", 0.0524, 0.4964, 0.9615], ["Hf", 0.6505, 0.4861, 0.672], ["O", 0.7358, 0.5076, 0.8989], ["Nd", 0.7732, 0.892, 0.677], ["O", 0.509, 0.0315, 0.9622], ["O", 0.6336, 0.9585, 0.7139], ["O", 0.9666, 0.1188, 0.6972], ["O", 0.2932, 0.7036, 0.8871], ["Hf", 0.662, 0.1606, 0.9336], ["Nd", 0.6098, 0.8146, 0.8051], ["Hf", 0.8769, 0.7277, 0.8082], ["Hf", 0.1713, 0.7521, 0.8634], ["O", 0.9735, 0.9859, 0.6459], ["O", 0.8206, 0.5628, 0.7011], ["O", 0.2086, 0.6979, 0.8231], ["O", 0.811, 0.663, 0.6479], ["O", 0.8884, 0.542, 0.8126], ["O", 0.6241, 0.305, 0.8482], ["O", 0.0627, 0.3735, 0.7242], ["Nd", 0.9884, 0.1697, 0.928], ["O", 0.2754, 0.894, 0.757], ["O", 0.9522, 0.7484, 0.7626], ["Hf", 0.364, 0.5805, 0.8674], ["O", 0.7058, 0.3392, 0.9573], ["O", 0.5003, 0.4739, 0.6452], ["O", 0.1087, 0.5732, 0.7689], ["Nd", 0.6723, 0.6558, 0.9195], ["O", 0.2169, 0.1285, 0.836], ["Hf", 0.1021, 0.8582, 0.734], ["Nd", 0.0481, 0.8985, 0.9366], ["O", 0.4279, 0.4428, 0.7624], ["O", 0.6841, 0.3537, 0.6466], ["O", 0.3468, 0.9557, 0.8552], ["O", 0.4195, 0.1949, 0.7916], ["Nd", 0.2701, 0.9644, 0.8073], ["O", 0.8454, 0.6726, 0.9571], ["O", 0.858, 0.8692, 0.9072], ["Nd", 0.3773, 0.5327, 0.675], ["O", 0.6138, 0.9752, 0.9117], ["O", 0.0625, 0.8267, 0.8343], ["O", 0.3706, 0.9737, 0.7021], ["O", 0.9973, 0.8647, 0.6974], ["O", 0.8459, 0.2825, 0.7711], ["Nd", 0.584, 0.0253, 0.866], ["O", 0.1549, 0.8299, 0.6493], ["O", 0.6095, 0.7827, 0.6458], ["O", 0.1126, 0.7096, 0.7058], ["Hf", 0.976, 0.6932, 0.6728], ["O", 0.2667, 0.3112, 0.7127], ["Nd", 0.3327, 0.3403, 0.8105], ["O", 0.8418, 0.285, 0.9052], ["Hf", 0.4413, 0.8893, 0.7358], ["O", 0.6787, 0.4058, 0.7572], ["O", 0.1704, 0.321, 0.6505], ["O", 0.4098, 0.4278, 0.8562], ["Hf", 0.0703, 0.509, 0.8095], ["O", 0.5721, 0.0797, 0.7563], ["Hf", 0.0025, 0.3526, 0.8719], ["Nd", 0.1732, 0.1056, 0.6711], ["O", 0.995, 0.0338, 0.9648], ["O", 0.2942, 0.6504, 0.6477], ["Hf", 0.3023, 0.8056, 0.673], ["O", 0.8724, 0.9153, 0.8164], ["O", 0.1575, 0.1023, 0.9035], ["O", 0.8945, 0.0782, 0.7566], ["O", 0.5984, 0.6161, 0.6973], ["Hf", 0.2993, 0.5013, 0.9395], ["Nd", 0.3593, 0.8602, 0.9283], ["Nd", 0.9891, 0.9599, 0.8643], ["O", 0.9087, 0.3339, 0.8322], ["Hf", 0.7568, 0.1296, 0.7382], ["O", 0.5118, 0.7532, 0.8491], ["Nd", 0.4188, 0.2369, 0.7402], ["Nd", 0.6663, 0.2698, 0.7984], ["O", 0.7864, 0.2654, 0.7077], ["O", 0.1489, 0.4087, 0.906], ["O", 0.3464, 0.6787, 0.9599], ["O", 0.5417, 0.322, 0.6982], ["O", 0.9906, 0.5321, 0.6509], ["O", 0.6874, 0.6639, 0.7911]]}, "structure_after_r2scan": {"lattice_angstrom": [[9.567, 5.524, 0.0], [-9.567, 5.524, 0.0], [0.0, 0.0, 46.151]], "sites_fractional": [["Ga", 0.9959, 0.5046, 0.6109], ["Ga", 0.1634, 0.8332, 0.6079], ["Ga", 0.9925, 0.9995, 0.6083], ["Ga", 0.166, 0.3302, 0.6108], ["Ga", 0.328, 0.6647, 0.6076], ["Ga", 0.335, 0.1641, 0.609], ["Ga", 0.4986, 0.4961, 0.6062], ["Ga", 0.6559, 0.826, 0.6084], ["Ga", 0.4906, 0.9901, 0.6073], ["Ga", 0.6647, 0.334, 0.607], ["Ga", 0.8271, 0.666, 0.6075], ["Ga", 0.8209, 0.1577, 0.6105], ["N", 0.1611, 0.6651, 0.5944], ["N", 0.3282, 0.9959, 0.5936], ["N", 0.1651, 0.1654, 0.5952], ["N", 0.3292, 0.4971, 0.595], ["N", 0.4928, 0.8279, 0.593], ["N", 0.4974, 0.3297, 0.5931], ["N", 0.663, 0.6642, 0.5931], ["N", 0.8245, 0.9963, 0.5944], ["N", 0.6586, 0.162, 0.5949], ["N", 0.8323, 0.5013, 0.5941], ["N", 0.9963, 0.833, 0.5948], ["N", 0.9951, 0.3319, 0.598], ["Ga", 0.1656, 0.6663, 0.5522], ["Ga", 0.3327, 0.9997, 0.5518], ["Ga", 0.1669, 0.167, 0.5527], ["Ga", 0.3323, 0.4994, 0.5522], ["Ga", 0.4994, 0.8327, 0.5515], ["Ga", 0.4995, 0.3324, 0.5515], ["Ga", 0.6666, 0.6668, 0.5514], ["Ga", 0.8319, 0.9997, 0.5523], ["Ga", 0.6658, 0.1657, 0.5523], ["Ga", 0.8339, 0.5005, 0.552], ["Ga", 0.9997, 0.8336, 0.5522], ["Ga", 0.9993, 0.3333, 0.5537], ["N", 0.0, 0.5, 0.5378], ["N", 0.1667, 0.8333, 0.5378], ["N", 0.0, 0.0, 0.5378], ["N", 0.1667, 0.3333, 0.5378], ["N", 0.3333, 0.6667, 0.5378], ["N", 0.3333, 0.1667, 0.5378], ["N", 0.5, 0.5, 0.5378], ["N", 0.6667, 0.8333, 0.5378], ["N", 0.5, 0.0, 0.5378], ["N", 0.6667, 0.3333, 0.5378], ["N", 0.8333, 0.6667, 0.5378], ["N", 0.8333, 0.1667, 0.5378], ["Ga", 0.0, 0.5, 0.4954], ["Ga", 0.1667, 0.8333, 0.4954], ["Ga", 0.0, 0.0, 0.4954], ["Ga", 0.1667, 0.3333, 0.4954], ["Ga", 0.3333, 0.6667, 0.4954], ["Ga", 0.3333, 0.1667, 0.4954], ["Ga", 0.5, 0.5, 0.4954], ["Ga", 0.6667, 0.8333, 0.4954], ["Ga", 0.5, 0.0, 0.4954], ["Ga", 0.6667, 0.3333, 0.4954], ["Ga", 0.8333, 0.6667, 0.4954], ["Ga", 0.8333, 0.1667, 0.4954], ["N", 0.1667, 0.6667, 0.4815], ["N", 0.3333, 1.0, 0.4815], ["N", 0.1667, 0.1667, 0.4815], ["N", 0.3333, 0.5, 0.4815], ["N", 0.5, 0.8333, 0.4815], ["N", 0.5, 0.3333, 0.4815], ["N", 0.6667, 0.6667, 0.4815], ["N", 0.8333, 1.0, 0.4815], ["N", 0.6667, 0.1667, 0.4815], ["N", 0.8333, 0.5, 0.4815], ["N", 0.0, 0.8333, 0.4815], ["N", 1.0, 0.3333, 0.4815], ["Ga", 0.1667, 0.6667, 0.4391], ["Ga", 0.3333, 1.0, 0.4391], ["Ga", 0.1667, 0.1667, 0.4391], ["Ga", 0.3333, 0.5, 0.4391], ["Ga", 0.5, 0.8333, 0.4391], ["Ga", 0.5, 0.3333, 0.4391], ["Ga", 0.6667, 0.6667, 0.4391], ["Ga", 0.8333, 1.0, 0.4391], ["Ga", 0.6667, 0.1667, 0.4391], ["Ga", 0.8333, 0.5, 0.4391], ["Ga", 0.0, 0.8333, 0.4391], ["Ga", 1.0, 0.3333, 0.4391], ["N", 0.0, 0.5, 0.4253], ["N", 0.1667, 0.8333, 0.4253], ["N", 0.0, 0.0, 0.4253], ["N", 0.1667, 0.3333, 0.4253], ["N", 0.3333, 0.6667, 0.4253], ["N", 0.3333, 0.1667, 0.4253], ["N", 0.5, 0.5, 0.4253], ["N", 0.6667, 0.8333, 0.4253], ["N", 0.5, 0.0, 0.4253], ["N", 0.6667, 0.3333, 0.4253], ["N", 0.8333, 0.6667, 0.4253], ["N", 0.8333, 0.1667, 0.4253], ["Ga", 0.0, 0.5, 0.3828], ["Ga", 0.1667, 0.8333, 0.3828], ["Ga", 0.0, 0.0, 0.3828], ["Ga", 0.1667, 0.3333, 0.3828], ["Ga", 0.3333, 0.6667, 0.3828], ["Ga", 0.3333, 0.1667, 0.3828], ["Ga", 0.5, 0.5, 0.3828], ["Ga", 0.6667, 0.8333, 0.3828], ["Ga", 0.5, 0.0, 0.3828], ["Ga", 0.6667, 0.3333, 0.3828], ["Ga", 0.8333, 0.6667, 0.3828], ["Ga", 0.8333, 0.1667, 0.3828], ["N", 0.1667, 0.6667, 0.369], ["N", 0.3333, 1.0, 0.369], ["N", 0.1667, 0.1667, 0.369], ["N", 0.3333, 0.5, 0.369], ["N", 0.5, 0.8333, 0.369], ["N", 0.5, 0.3333, 0.369], ["N", 0.6667, 0.6667, 0.369], ["N", 0.8333, 1.0, 0.369], ["N", 0.6667, 0.1667, 0.369], ["N", 0.8333, 0.5, 0.369], ["N", 0.0, 0.8333, 0.369], ["N", 1.0, 0.3333, 0.369], ["H", 0.3333, 1.0, 0.3469], ["H", 0.1667, 0.1667, 0.3469], ["H", 0.3333, 0.5, 0.3469], ["H", 0.5, 0.8333, 0.3469], ["H", 0.6667, 0.6667, 0.3469], ["H", 0.6667, 0.1667, 0.3469], ["H", 0.8333, 0.5, 0.3469], ["H", 0.0, 0.8333, 0.3469], ["H", 1.0, 0.3333, 0.3469], ["Ga", 0.0115, 0.5018, 0.9984], ["Ga", 0.1722, 0.8363, 0.9989], ["Ga", 0.0036, 0.0074, 0.0008], ["Ga", 0.1712, 0.3367, 0.9995], ["Ga", 0.3354, 0.6736, 0.999], ["Ga", 0.3387, 0.1708, 0.0067], ["Ga", 0.5004, 0.5059, 0.9965], ["Ga", 0.67, 0.8366, 0.0068], ["Ga", 0.5073, 0.011, 1.0], ["Ga", 0.6797, 0.3406, 0.9965], ["Ga", 0.8417, 0.6709, 0.9961], ["Ga", 0.8339, 0.1689, 0.9979], ["N", 0.1721, 0.672, 0.0141], ["N", 0.3378, 0.0036, 0.0146], ["N", 0.1729, 0.1724, 0.0149], ["N", 0.3372, 0.5066, 0.0133], ["N", 0.5032, 0.8396, 0.0134], ["N", 0.5084, 0.3412, 0.0113], ["N", 0.6717, 0.6683, 0.0122], ["N", 0.8351, 0.0041, 0.0146], ["N", 0.6728, 0.1748, 0.014], ["N", 0.8425, 0.5068, 0.0122], ["N", 0.0036, 0.838, 0.0127], ["N", 0.0027, 0.3307, 0.0135], ["Ga", 0.1666, 0.6667, 0.0559], ["Ga", 0.3332, 0.9985, 0.0569], ["Ga", 0.1663, 0.1679, 0.0572], ["Ga", 0.3335, 0.5009, 0.0555], ["Ga", 0.4983, 0.8337, 0.0566], ["Ga", 0.5038, 0.3365, 0.0557], ["Ga", 0.6679, 0.6649, 0.0559], ["Ga", 0.8349, 0.0028, 0.057], ["Ga", 0.6683, 0.1686, 0.0557], ["Ga", 0.8353, 0.5011, 0.0548], ["Ga", 0.0001, 0.8329, 0.0552], ["Ga", 0.0, 0.3331, 0.0556], ["N", 0.0, 0.5, 0.0701], ["N", 0.1667, 0.8333, 0.0701], ["N", 0.0, 0.0, 0.0701], ["N", 0.1667, 0.3333, 0.0701], ["N", 0.3333, 0.6667, 0.0701], ["N", 0.3333, 0.1667, 0.0701], ["N", 0.5, 0.5, 0.0701], ["N", 0.6667, 0.8333, 0.0701], ["N", 0.5, 0.0, 0.0701], ["N", 0.6667, 0.3333, 0.0701], ["N", 0.8333, 0.6667, 0.0701], ["N", 0.8333, 0.1667, 0.0701], ["Ga", 0.0, 0.5, 0.1125], ["Ga", 0.1667, 0.8333, 0.1125], ["Ga", 0.0, 0.0, 0.1125], ["Ga", 0.1667, 0.3333, 0.1125], ["Ga", 0.3333, 0.6667, 0.1125], ["Ga", 0.3333, 0.1667, 0.1125], ["Ga", 0.5, 0.5, 0.1125], ["Ga", 0.6667, 0.8333, 0.1125], ["Ga", 0.5, 0.0, 0.1125], ["Ga", 0.6667, 0.3333, 0.1125], ["Ga", 0.8333, 0.6667, 0.1125], ["Ga", 0.8333, 0.1667, 0.1125], ["N", 0.1667, 0.6667, 0.1264], ["N", 0.3333, 1.0, 0.1264], ["N", 0.1667, 0.1667, 0.1264], ["N", 0.3333, 0.5, 0.1264], ["N", 0.5, 0.8333, 0.1264], ["N", 0.5, 0.3333, 0.1264], ["N", 0.6667, 0.6667, 0.1264], ["N", 0.8333, 1.0, 0.1264], ["N", 0.6667, 0.1667, 0.1264], ["N", 0.8333, 0.5, 0.1264], ["N", 0.0, 0.8333, 0.1264], ["N", 1.0, 0.3333, 0.1264], ["Ga", 0.1667, 0.6667, 0.1688], ["Ga", 0.3333, 1.0, 0.1688], ["Ga", 0.1667, 0.1667, 0.1688], ["Ga", 0.3333, 0.5, 0.1688], ["Ga", 0.5, 0.8333, 0.1688], ["Ga", 0.5, 0.3333, 0.1688], ["Ga", 0.6667, 0.6667, 0.1688], ["Ga", 0.8333, 1.0, 0.1688], ["Ga", 0.6667, 0.1667, 0.1688], ["Ga", 0.8333, 0.5, 0.1688], ["Ga", 0.0, 0.8333, 0.1688], ["Ga", 1.0, 0.3333, 0.1688], ["N", 0.0, 0.5, 0.1827], ["N", 0.1667, 0.8333, 0.1827], ["N", 0.0, 0.0, 0.1827], ["N", 0.1667, 0.3333, 0.1827], ["N", 0.3333, 0.6667, 0.1827], ["N", 0.3333, 0.1667, 0.1827], ["N", 0.5, 0.5, 0.1827], ["N", 0.6667, 0.8333, 0.1827], ["N", 0.5, 0.0, 0.1827], ["N", 0.6667, 0.3333, 0.1827], ["N", 0.8333, 0.6667, 0.1827], ["N", 0.8333, 0.1667, 0.1827], ["Ga", 0.0, 0.5, 0.2251], ["Ga", 0.1667, 0.8333, 0.2251], ["Ga", 0.0, 0.0, 0.2251], ["Ga", 0.1667, 0.3333, 0.2251], ["Ga", 0.3333, 0.6667, 0.2251], ["Ga", 0.3333, 0.1667, 0.2251], ["Ga", 0.5, 0.5, 0.2251], ["Ga", 0.6667, 0.8333, 0.2251], ["Ga", 0.5, 0.0, 0.2251], ["Ga", 0.6667, 0.3333, 0.2251], ["Ga", 0.8333, 0.6667, 0.2251], ["Ga", 0.8333, 0.1667, 0.2251], ["N", 0.1667, 0.6667, 0.239], ["N", 0.3333, 1.0, 0.239], ["N", 0.1667, 0.1667, 0.239], ["N", 0.3333, 0.5, 0.239], ["N", 0.5, 0.8333, 0.239], ["N", 0.5, 0.3333, 0.239], ["N", 0.6667, 0.6667, 0.239], ["N", 0.8333, 1.0, 0.239], ["N", 0.6667, 0.1667, 0.239], ["N", 0.8333, 0.5, 0.239], ["N", 0.0, 0.8333, 0.239], ["N", 1.0, 0.3333, 0.239], ["H", 0.3333, 1.0, 0.2611], ["H", 0.1667, 0.1667, 0.2611], ["H", 0.3333, 0.5, 0.2611], ["H", 0.5, 0.8333, 0.2611], ["H", 0.6667, 0.6667, 0.2611], ["H", 0.6667, 0.1667, 0.2611], ["H", 0.8333, 0.5, 0.2611], ["H", 0.0, 0.8333, 0.2611], ["H", 1.0, 0.3333, 0.2611], ["O", 0.5126, 0.1689, 0.9058], ["Nd", 0.9778, 0.3231, 0.6738], ["O", 0.4926, 0.5298, 0.9575], ["O", 0.9573, 0.1782, 0.8646], ["O", 0.1881, 0.8867, 0.8993], ["O", 0.1715, 0.0808, 0.7342], ["O", 0.9996, 0.5767, 0.8728], ["Nd", 0.684, 0.6037, 0.7436], ["Hf", 0.7907, 0.5022, 0.8545], ["O", 0.4619, 0.9549, 0.6471], ["Nd", 0.3447, 0.1922, 0.8774], ["Nd", 0.9223, 0.4765, 0.7386], ["Nd", 0.9291, 0.1729, 0.8061], ["O", 0.1931, 0.8522, 0.96], ["O", 0.4536, 0.7659, 0.765], ["O", 0.6818, 0.0689, 0.8184], ["O", 0.171, 0.4751, 0.8412], ["O", 0.3461, 0.1506, 0.648], ["O", 0.3643, 0.7163, 0.7071], ["O", 0.7921, 0.1473, 0.6504], ["O", 0.8149, 0.1528, 0.9587], ["Hf", 0.0853, 0.2123, 0.7376], ["O", 0.153, 0.3069, 0.7791], ["Nd", 0.2919, 0.5419, 0.7479], ["O", 0.198, 0.3397, 0.96], ["O", 0.4534, 0.6017, 0.9053], ["O", 0.7618, 0.6561, 0.844], ["Nd", 0.9062, 0.5136, 0.9287], ["Nd", 0.5885, 0.154, 0.6751], ["O", 0.0489, 0.4976, 0.9604], ["Hf", 0.6534, 0.4886, 0.6728], ["O", 0.7398, 0.5113, 0.8963], ["Nd", 0.7844, 0.8982, 0.6791], ["O", 0.512, 0.0357, 0.9612], ["O", 0.6363, 0.9646, 0.7116], ["O", 0.9463, 0.1265, 0.7043], ["O", 0.3002, 0.7187, 0.8845], ["Hf", 0.6605, 0.1662, 0.9324], ["Nd", 0.6108, 0.8383, 0.8025], ["Hf", 0.8745, 0.7532, 0.8079], ["Hf", 0.1821, 0.7816, 0.8638], ["O", 0.9784, 0.0069, 0.6476], ["O", 0.8253, 0.5631, 0.7021], ["O", 0.2123, 0.7399, 0.8222], ["O", 0.8184, 0.6645, 0.6484], ["O", 0.8944, 0.5704, 0.8112], ["O", 0.6284, 0.3124, 0.8452], ["O", 0.0738, 0.3917, 0.7235], ["Nd", 0.0094, 0.2017, 0.9288], ["O", 0.2822, 0.9111, 0.7574], ["O", 0.9681, 0.772, 0.7641], ["Hf", 0.3566, 0.5736, 0.8657], ["O", 0.7103, 0.3487, 0.9572], ["O", 0.5062, 0.4831, 0.6458], ["O", 0.1152, 0.5585, 0.7723], ["Nd", 0.6751, 0.6496, 0.9176], ["O", 0.2092, 0.1352, 0.834], ["Hf", 0.1097, 0.8689, 0.7334], ["Nd", 0.0458, 0.9044, 0.9333], ["O", 0.4498, 0.4634, 0.7621], ["O", 0.677, 0.3519, 0.6468], ["O", 0.365, 0.9911, 0.8518], ["O", 0.4215, 0.2033, 0.7903], ["Nd", 0.2608, 0.9779, 0.8066], ["O", 0.8495, 0.6769, 0.9557], ["O", 0.8601, 0.8514, 0.9036], ["Nd", 0.3851, 0.542, 0.6758], ["O", 0.6082, 0.9954, 0.9076], ["O", 0.0554, 0.8442, 0.8371], ["O", 0.3798, 0.9794, 0.7021], ["O", 0.9981, 0.868, 0.6965], ["O", 0.8547, 0.2839, 0.7702], ["Nd", 0.6007, 0.0943, 0.8632], ["O", 0.1584, 0.8228, 0.6494], ["O", 0.624, 0.7972, 0.6467], ["O", 0.1166, 0.7162, 0.7077], ["Hf", 0.981, 0.6922, 0.674], ["O", 0.2745, 0.336, 0.7137], ["Nd", 0.3439, 0.3468, 0.8091], ["O", 0.849, 0.2989, 0.9048], ["Hf", 0.4464, 0.8988, 0.7362], ["O", 0.6889, 0.4124, 0.7567], ["O", 0.1764, 0.33, 0.6519], ["O", 0.3838, 0.407, 0.8588], ["Hf", 0.0673, 0.5498, 0.812], ["O", 0.5883, 0.0775, 0.757], ["Hf", 0.0057, 0.3711, 0.8708], ["Nd", 0.1723, 0.1212, 0.6752], ["O", 0.0084, 0.0438, 0.9628], ["O", 0.3071, 0.6591, 0.6478], ["Hf", 0.3132, 0.8143, 0.6728], ["O", 0.8704, 0.9378, 0.818], ["O", 0.1384, 0.1142, 0.9038], ["O", 0.8971, 0.0746, 0.7599], ["O", 0.6075, 0.6245, 0.6981], ["Hf", 0.3158, 0.5202, 0.9377], ["Nd", 0.367, 0.8726, 0.9258], ["Nd", 0.982, 0.9797, 0.863], ["O", 0.9013, 0.3614, 0.8337], ["Hf", 0.7735, 0.1275, 0.736], ["O", 0.4852, 0.7008, 0.8383], ["Nd", 0.4204, 0.2598, 0.7394], ["Nd", 0.6626, 0.2638, 0.7941], ["O", 0.7919, 0.2737, 0.7082], ["O", 0.1618, 0.4276, 0.9042], ["O", 0.3513, 0.6913, 0.9586], ["O", 0.5425, 0.3224, 0.6981], ["O", 0.9918, 0.5267, 0.6518], ["O", 0.7033, 0.7083, 0.7863]]}, "definitions": "The barrier for holes is the channel's valence edge less the insulator's, and that for electrons is the insulator's conduction edge less the channel's. By our own rule, the glass's valence edge passes over one filled level for every 20 anions, which in oxides usually puts it 0.2 to 0.7 eV under the highest, and with nitrogen can put it further. Its conduction edge passes over up to as many empty levels that are spread over fewer than ten atoms.", "run_times": ["r²SCAN and HSE06 on the channel's crystal in our DFT code (4 atoms): 11 s on 16 vCPUs (Intel Xeon).", "melt, quench and vibrations of the glass with PET-MAD, 6 runs (100 atoms): 715 to 1,890 s each on 4 vCPUs (AMD EPYC, Intel Xeon).", "r²SCAN relaxation of the glass in our DFT code, 6 runs (100 atoms): 227 to 576 s each on 16 vCPUs (AMD EPYC, Intel Xeon).", "levels of the glass in our DFT code, once with HSE06 and twice with dielectric-dependent PBE0, 6 runs (100 atoms): 357 to 734 s each on 16 vCPUs (AMD EPYC, Intel Xeon).", "melt and quench of the insulator on the channel with PET-MAD, 10 runs (277 atoms): 622 to 1,623 s each on 16 vCPUs (AMD EPYC, Intel Xeon).", "r²SCAN relaxation of the stack in our DFT code, 10 runs (367 atoms): 626 to 1,255 s each on 16 vCPUs (AMD EPYC, Intel Xeon)."]}